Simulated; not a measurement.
{"formula": "Eu2ZnGe2OS6", "space_group": "P-42_1m", "property": "relaxed structure and ground state", "method": {"name": "HSEsol", "program": "our DFT code", "in_general": "The crystal is relaxed with density functional theory in our DFT code, a plane-wave PAW code, using HSEsol, a hybrid of PBEsol with a quarter of exact exchange at short range, with spin. DFT starts from a learned potential's guess (PET-MAD or PET-OMat) where that lies near the starting structure, and from the starting structure too where the guess goes far. A few collinear magnetic orders are tried wherever a moment survives, and the relaxation keeps the starting symmetry unless such an order lowers it. All this is at 0 K, for perfectly ordered crystals, without zero-point energy, spin–orbit coupling, a Hubbard U or long-range dispersion forces. Here r²SCAN relaxes each crystal first and searches its magnetic orders. HSEsol then relaxes it again on a coarser k-mesh, and its energy is corrected to the usual mesh by the change that r²SCAN shows between the two. In HSE06, where we tested it, that leaves an error of about 2 meV per atom in an insulator, and up to 20 in a metal. Where both functionals give a crystal no moments and a gap of over 0.15 eV, and r²SCAN shows that the coarser mesh displaces its structure, that is corrected in the same way.", "caveats": ["With divalent europium a hybrid's gap can depend on the code. In HSE06, on the same structures of 18 such crystals, VASP's gap was 6 to about 75% narrower than that of our DFT code, with a median of 13%. The difference was mostly about 0.2 eV, so it matters most in narrow gaps. Our DFT code is probably nearer to HSE06's own result, since its all-electron and PAW gaps agreed within 3% in three such crystals, though no independent code has confirmed that.", "HSEsol keeps HSE06's screening length, which HSE06's authors chose partly by its agreement with 13 solids' measured band gaps, and this crystal may have been among them."]}, "notes": ["Eu's 4f electrons are in the valence. Functionals often place such levels poorly, and we haven't tested HSEsol on them."], "structure": {"cell": {"a": 9.326, "c": 6.097}, "sites": [["Eu", "4e", 0.8428, 0.6572, 0.0014], ["Ge", "4e", 0.8729, 0.3729, 0.5788], ["Zn", "2b", 0.5, 0.5, 0.5], ["S", "8f", 0.6751, 0.4371, 0.749], ["S", "4e", 0.8656, 0.3656, 0.2275], ["O", "2c", 0, 0.5, 0.6975]], "relaxed_in": "HSEsol", "starting_structure": "a measured one from the Crystallography Open Database", "before_relaxation": {"space_group": "P-42_1m", "cell": {"a": 9.384, "c": 6.151}, "sites": [["Eu", "4e", 0.8422, 0.6578, 0.002], ["Ge", "4e", 0.8729, 0.3729, 0.5793], ["Zn", "2b", 0.5, 0.5, 0.5], ["S", "8f", 0.6759, 0.4372, 0.7482], ["S", "4e", 0.8651, 0.3651, 0.2311], ["O", "2c", 0, 0.5, 0.6976]]}}, "values": {"volume_Å3_per_atom": 22.1, "density_g_per_cm3": 4.53, "formation_energy_eV_per_atom": -1.401, "band_gap_eV": 1.86, "least_direct_gap_eV": 1.9, "magnetic_order": "ferromagnetic", "net_spin_moment_μB_per_formula_unit": 14.0, "largest_atomic_spin_moment_μB": 6.86}, "measured": ["The calculation began from the structure of COD 7249574 (Wang et al., CrystEngComm, 2024, doi:10.1039/D4CE01051E)."], "notes_on_the_results": {"notes": ["Relaxed Eu₂ZnGe₂OS₆: space group P-42_1m, 24 atoms in the primitive cell, 22.10 Å³ per atom, 4.53 g/cm³", "Neighbours: Eu has 1 O at 2.78 Å and 7 S at 3.00 to 3.08 Å. Ge has 1 O at 1.83 Å and 3 S (1 at 2.14 and 2 at 2.20 Å) [GeOS₃ tetrahedron, angles 100 to 117°]. Zn has 4 S at 2.31 Å [ZnS₄ tetrahedron, angles 98 to 116°]. S1 has 1 Ge at 2.20 Å, 1 Zn at 2.31 Å (Ge–S–Zn 111°) and 2 Eu at 3.00 and 3.03 Å. S2 has 1 Ge at 2.14 Å and 3 Eu (2 at 3.06 and 1 at 3.08 Å). O has 2 Ge at 1.83 Å (133° apart) and 2 Eu at 2.78 Å. The shortest Ge–Ge distance is 3.35 Å, Ge–Zn 3.71 Å and Eu–Ge 3.71 Å.", "Formation energy: −1.401 eV per atom, from distorted bcc Eu (space group Cmme, antiferromagnetic in the lowest state that our search found in HSEsol), hcp Zn (space group P6_3/mmc), Ge (space group Fd-3m), O₂ molecules and orthorhombic S₈ (space group Fddd).", "Magnetism: undecided, since HSEsol can't rank its best parallel and opposed orders. The results here are for the one that is ferromagnetic, with a net moment of 14.00 μB per formula unit (μ₀M = 0.615 T). The moments within atomic spheres, whose radii are about 0.4 of each atom's shortest bond and so grow with it, are Eu 6.86 μB. r²SCAN searched the magnetic orders from 11 collinear starts, and its best with opposed spins was then relaxed in HSEsol too. In HSEsol that lies within 0.1 meV per Eu of parallel spins, which is too little to rank them. In r²SCAN itself, the best order with opposed spins lies 0.3 meV per Eu below parallel spins. The parallel state has little or no gap there.", "r²SCAN had relaxed the crystal to 22.48 Å³ per atom.", "Band gap (HSEsol): 1.86 eV, indirect, from Z to Γ. Both edges belong to the majority spin. The least direct gap within one spin is 1.90 eV, at Γ. On this structure r²SCAN's gap is 0.20 eV, and its least direct gap within one spin is 0.22 eV."]}, "run_times": {"this_calculation": ["The learned potential PET-OMat, first guess at the structure, which DFT may not use (24 atoms): 8 s on 4 vCPUs (Intel Xeon).", "Our DFT code, r²SCAN single point, 7 runs (spin-polarised): from 45 s (48 atoms, 4 k-points) to 92 s (24 atoms, 36 k-points, light settings) on 4 vCPUs (Intel Xeon), summing to 8.0 min.", "Our DFT code, r²SCAN single point, 15 runs (spin-polarised): from 14 s (24 atoms, 24 k-points, light settings) to 86 s (48 atoms, 18 k-points, light settings) on 16 vCPUs, summing to 9.7 min.", "Our DFT code, r²SCAN relaxation (24 atoms, 45 k-points, spin-polarised, 5 steps): 25 s on 16 vCPUs (AMD EPYC).", "Our DFT code, r²SCAN+U single point, 7 runs (spin-polarised): from 43 s (24 atoms, 16 k-points, light settings) to 1.7 min (48 atoms, 8 k-points, light settings) on 4 vCPUs (Intel Xeon), summing to 8.8 min.", "Our DFT code, r²SCAN+U single point, 8 runs (spin-polarised): from 10 s (48 atoms, 2×2×2 k-mesh, light settings) to 77 s (24 atoms, 72 k-points) on 16 vCPUs, summing to 3.7 min.", "Our DFT code, HSEsol single point, 2 runs (24 atoms, 8 k-points, spin-polarised): 4.5 to 4.8 min each on 16 vCPUs.", "Our DFT code, HSEsol single point, 2 runs (48 atoms, 4 k-points, spin-polarised): 7.7 to 8.6 min each on 32 vCPUs.", "Our DFT code, PBEsol+U single point, 2 runs (spin-polarised): 36 s (24 atoms, 8 k-points) and 41 s (48 atoms, 4 k-points) on 4 vCPUs (Intel Xeon).", "Our DFT code, HSEsol relaxation (48 atoms, 4 k-points, spin-polarised, 8 steps): 36 min on 32 vCPUs (AMD EPYC).", "Our DFT code, HSEsol relaxation (24 atoms, 8 k-points, spin-polarised, 7 steps): 25 min on 16 vCPUs (Intel Xeon).", "Our DFT code, r²SCAN single point with band energies, 2 runs (24 atoms, 72 k-points, spin-polarised): 36 s (bands at 13 k-points) and 56 s (bands at 34 k-points) on 16 vCPUs (AMD EPYC).", "Our DFT code, HSEsol single point with band energies (24 atoms, 16 k-points, bands at 2 k-points, spin-polarised): 5.5 min on 16 vCPUs (AMD EPYC).", "Together these used 44 vCPU-hours."]}}